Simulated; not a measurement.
{"formula": "K4ZnP2", "space_group": "R-3m", "property": "Seebeck coefficient against doping and temperature", "of": {"carriers": "holes"}, "method": {"name": "Boltzmann equation at a constant relaxation time, on HSE06's bands with spin–orbit coupling, as our own script fitted them to its levels and r²SCAN's", "program": "The DFT code and BoltzTraP2 26.3.1", "known_error": "In our only tests with gaps over 1 eV in r²SCAN, on three oxides and TiCoSb, whose gaps reach 2.2 eV, it fell short of all 14 measured coefficients, typically by a third. Our checks add no k-points between the lines that a note describes, so a value can occasionally be off by several times what they show, above all where many bands cross near an edge, as in a supercell."}, "notes": ["Each mass is that of one parabolic band with as many holes and the same conductivity or Seebeck coefficient.", "The values without an axis are for grains of all orientations side by side.", "While one sign of carrier conducts, the coefficient depends on how the relaxation time changes with energy, and not on its length. The second set of values has scattering in proportion to the density of states, which in doped crystals missed measurements by more, nearly always falling short, and sometimes had the wrong sign.", "Doping only moves the Fermi level in the static crystal's bands, which is crude at 10²¹ per cm³. Phonon drag and polarons are left out, and whether the crystal can be so doped or so heated isn't calculated.", "The remaining notes are on the crystal's structure and ground state.", "The gap in r²SCAN+rVV10 is typically 20 to 30% too narrow, by our tests."], "caution": "Some of these results are doubtful; see the notes after them.", "values": {"net_doping_per_cm3": [1e+18, 1e+19, 1e+20, 1e+21], "seebeck_coefficient_microvolt_per_K": {"300 K": [760, 561, 363, 166], "600 K": [803, 605, 406, 206], "900 K": [821, 624, 425, 224]}, "seebeck_coefficient_with_scattering_by_density_of_states_microvolt_per_K": {"300 K": [751, 553, 356, 176], "600 K": [848, 650, 452, 258], "900 K": [779, 671, 474, 274]}, "seebeck_coefficient_by_axis_microvolt_per_K": {"a": {"300 K": [760, 562, 363, 166], "600 K": [804, 606, 407, 207], "900 K": [821, 624, 425, 224]}, "c": {"300 K": [754, 556, 358, 159], "600 K": [786, 588, 389, 186], "900 K": [811, 621, 423, 224]}}, "conductivity_over_relaxation_time_1e18_per_ohm_m_s": {"300 K": [0.0069, 0.069, 0.69, 6.2], "600 K": [0.0049, 0.049, 0.49, 4.5], "900 K": [0.004, 0.04, 0.4, 3.8]}, "conductivity_over_relaxation_time_by_axis_1e18_per_ohm_m_s": {"a": {"300 K": [0.0098, 0.098, 0.97, 8.7], "600 K": [0.007, 0.07, 0.69, 6.5], "900 K": [0.0058, 0.058, 0.57, 5.5]}, "c": {"300 K": [0.0012, 0.012, 0.12, 1.0], "600 K": [0.00075, 0.0075, 0.074, 0.67], "900 K": [0.00059, 0.0058, 0.058, 0.54]}}, "undoped_seebeck_coefficient_microvolt_per_K": {"900 K": -836}, "undoped_seebeck_coefficient_with_scattering_by_density_of_states_microvolt_per_K": {"900 K": -879}, "undoped_seebeck_coefficient_by_axis_microvolt_per_K": {"a": {"900 K": -792}, "c": {"900 K": -920}}, "undoped_conductivity_over_relaxation_time_1e18_per_ohm_m_s": {"900 K": 0.00047}, "undoped_conductivity_over_relaxation_time_by_axis_1e18_per_ohm_m_s": {"a": {"900 K": 0.00046}, "c": {"900 K": 0.00048}}, "undoped_carriers_of_each_sign_per_cm3": {"900 K": 5100000000000000.0}, "fermi_level_below_the_valence_band_top_eV": {"300 K": [-0.18, -0.12, -0.06, 0.01], "600 K": [-0.4, -0.28, -0.16, -0.03], "900 K": [-0.63, -0.45, -0.27, -0.08]}, "conductivity_mass_in_electron_masses": {"300 K": [4.1, 4.1, 4.1, 4.6], "600 K": [5.8, 5.8, 5.8, 6.2], "900 K": [7.0, 7.0, 7.0, 7.4]}, "seebeck_mass_in_electron_masses": {"300 K": [7.9, 7.9, 7.8, 7.1], "600 K": [5.5, 5.5, 5.5, 5.0], "900 K": [4.2, 4.2, 4.2, 3.9]}, "highest_power_factor_over_relaxation_time_1e10_W_per_m_K2_s": {"300 K": 17, "600 K": 19, "900 K": 19}, "doping_at_that_power_factor_per_cm3": {"300 K": 8e+20, "600 K": 1e+21, "900 K": 1e+21}, "seebeck_coefficient_at_that_power_factor_microvolt_per_K": {"300 K": 189, "600 K": 206, "900 K": 224}, "gap_of_these_bands_eV": 1.69}, "structure": {"cell": {"a": 5.591, "c": 25.972}, "sites": [["K", "6c", 0, 0, 0.2084], ["K", "6c", 0, 0, 0.384], ["Zn", "3a", 0, 0, 0], ["P", "6c", 0, 0, 0.0844]], "relaxed_in": "r²SCAN+rVV10", "starting_structure": "a measured one from the Crystallography Open Database"}, "ground_state": {"method": "r²SCAN+rVV10", "program": "dft", "energy_above_hull_meV_per_atom": 0, "magnetic_order": "none"}, "notes_on_the_results": {"notes": ["The bands are r²SCAN's, corrected by a fit to HSE06's own levels at 45 k-points. Near the edges the fit misses a point that is left out of it by about 1 meV, on average.", "The bands have a gap of 1.69 eV, against a gap of 1.39 eV in r²SCAN with spin–orbit coupling.", "Within 0.3 eV of their top, the valence bands have maxima at the zone-boundary point k = (0, 0.5, 1) (3 valleys) and at Γ (one valley, 0.09 eV lower). Here k is in the reciprocal axes of the conventional cell. Valleys with a barrier of under 15 meV between them count as one. Where two bands cross, the interpolation can make the crossing look like a valley.", "The sums count the calculated bands' states within 1.2 eV of the band edges, with BoltzTraP2's limit on the Fermi function's argument (fd._FD_XMAX) set to 60. For the second set, our script finds the mean squared velocity at each energy in bins of 0.005 meV, on up to eight randomly shifted k-meshes.", "BoltzTraP2 interpolated the bands from 312 k-points that symmetry leaves distinct, and misses further points near the edges by about 1 meV. The crystal's lattice planes lie up to 8.7 Å apart, so each k-point near a band edge was put on a line of 16 across the zone, at right angles to those planes. As a check, the sums were repeated with lines of half as many, and with a Fourier series that is smoother from one line to the next, each time with other random shifts. That changes the given tables of Seebeck coefficients and conductivities by 1% or less, with a coefficient's size taken as at least 86 μV/K and at most 500.", "At 900 K and light doping, the undoped crystal's own electrons and holes shrink the second set's values. Those values then hang on the gap.", "The undoped values hang on the gap, and the coefficient above all on the assumption that electrons and holes have the same relaxation time. At 900 K they hold only for a perfect crystal, since a real one's defects can outnumber so few carriers. At 300 and 600 K so few carriers cross the gap that they aren't given.", "The highest power factor is sought among the dopings of 10¹⁷ to 10²¹ per cm³ that give the coefficient the carriers' own sign, and leave the Fermi level within 0.5 eV of the gap. At 600 and 900 K it is still rising at one of those limits."]}, "run_times": {"this_property": ["r²SCAN single point, 2 runs (7 atoms): 6 s (49 k-points) and 10 s (196 k-points) on 4 vCPUs (AMD EPYC).", "r²SCAN single point with band energies, 2 runs (7 atoms, 49 k-points): 6 s (bands at 8 k-points) and 8 s (bands at 36 k-points) on 4 vCPUs (AMD EPYC).", "r²SCAN+SOC single point with band energies, 3 runs (7 atoms, 49 k-points): from 7 s (bands at 22 k-points) to 15 s (bands at 92 k-points) on 16 vCPUs (AMD EPYC), summing to 33 s.", "r²SCAN+SOC single point with band energies, 2 runs (7 atoms, 49 k-points): 8 s (bands at 2 k-points) and 18 s (bands at 7 k-points) on 4 vCPUs.", "Gaussian-process model of a hybrid's correction to the bands, 3 runs: 1 s each on 4 vCPUs (Intel Xeon), summing to 3 s.", "HSE06+SOC single point with band energies, 2 runs (7 atoms, 36 k-points, light settings): 80 s (bands at 17 k-points) and 96 s (bands at 21 k-points) on 16 vCPUs (AMD EPYC).", "r²SCAN+SOC single point with band energies (7 atoms, 49 k-points, bands at 210 k-points): 23 s on 16 vCPUs (Intel Xeon).", "BoltzTraP2, band interpolation and Boltzmann transport, 3 runs (7 atoms, 6 bands): from 11 s to 12 s (both of those: 312 irreducible k-points) on 4 vCPUs (AMD EPYC), summing to 34 s.", "BoltzTraP2, band interpolation and search for valleys (7 atoms, 6 bands, 108 irreducible k-points): 4 s on 4 vCPUs (AMD EPYC).", "Together these used 68 vCPU-minutes."]}}